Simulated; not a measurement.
{"property": "core-level binding energies and their shifts (XPS)", "surface": "dried amorphous SiO₂, with strained, exposed Si and 1.4 free OH per nm²", "species": "NF3 (nitrogen trifluoride), after a reaction on the surface. It is split into FNO (with O from the slab, with no bond to the surface) and 2 × F (bonded to the surface's Si). Within the adsorbate 2 F–N bonds opened. Within the slab 2 Si–O bonds opened.", "structure_from": "r²SCAN+rVV10 in our DFT code relaxed it, after a search with a learned potential. That search was for the whole adsorbate and met this product on the way, so other products may lie lower, and the barrier to it wasn't calculated. In that functional it lies at -5.43 eV from the clean slab and the free adsorbate.", "series": ["Core levels of the products of the adsorption of fluorinating gases on dried amorphous SiO₂, with strained, exposed Si and 1.4 free OH per nm², changing the gas", "Core levels of the products of the adsorption of the compounds MF3 on dried amorphous SiO₂, with strained, exposed Si and 1.4 free OH per nm², changing the central atom M", "Core levels of the products of the adsorption of NF3 on amorphous SiO₂, changing how the surface is ended"], "slab": "The slab was cut from a glass that the learned potential PET-MAD-S 1.6 quenched from the melt, and that r²SCAN+rVV10 relaxed to zero stress. Its lower part is held, and the cut bonds there are capped with H or OH. That potential chose which silanols to condense, and annealed the top, and r²SCAN+rVV10 then chose among several forms. Here its cell has 58 O, 29 Si, 8 H, N and 3 F in all, on 1.45 nm², which makes 0.69 of the added species per nm². This is one patch of 1.5 nm² of one glass, whose sites differ from each other and from other patches'. It has strained small rings, and hollows about 5 Å deep. Its two silanols are a vicinal pair, with no hydrogen bond. One top Si is strongly flattened, and may be unusually reactive. The clean face is metastable, as a rearranged form of a slab of 95 atoms lies about 2.4 eV lower in r²SCAN+rVV10.", "definition": "A binding energy is the energy that takes one electron out of that atom's core shell, with the other electrons relaxed and the nuclei held, as in the main line of an X-ray photoelectron spectrum (XPS). It counts from the clean face's vacuum level, with the substrate's own lines held where they are on the clean face, as spectra are aligned in practice. A measured spectrum counts from the sample's Fermi level, and so lies several eV lower, so it's the distances between the lines here, the substrate's included, that compare with one. A shift is this line less the other, so that a positive one is a higher binding energy. Its initial-state part is the change in the depth of the shell's Kohn–Sham level without a hole, and its final-state part is the rest, which is negative where the hole is better screened. Satellites, multiplets and vibrations are left out.", "method": "Plane-wave PAW DFT in VASP 6.6.1, in r²SCAN, HSE06 and PBEsol, all on that one structure, with a cutoff of 450 eV, real-space projectors, Gaussian smearing of 0.05 eV, the Γ point, and the Coulomb kernel cut off across the vacuum. The PAW files are O, Si_GW, H, N_GW and F. Each energy is the difference of two self-consistent total energies, with and without the hole (ΔSCF). The hole is spherical and has no spin, and the rest of the core is frozen. The runs have no spin. The electron leaves the slab. Our own classical correction turns the thin slab, with a hole in every cell, into a thick solid with one hole. It treats the hole as a charge in a layered dielectric (after Komsa and Pasquarello, Phys. Rev. Lett. 110, 095505, 2013), whose permittivity is the slab's own answer to a field in r²SCAN. With a hole the bands' fillings are held, with few or no empty bands, so VASP's warnings of too few bands and of their order are expected. The energy is minimised until a step gains under 3 meV, or for at most 16 steps (twice, if those still gain over 30), in PBEsol from the ground state's orbitals, and then in each other functional from the last one's. That aims at the state which grows out of the ground state, though where the hole pulls an empty level down, electrons can drift into it. Charges are Bader's, from critic2, and count the hole's own. They're only a rough guide to a shift, since a hole makes its atom's basin swell, and the border between two atoms of one element moves easily. So a species' gain of Bader electrons overstates what the hole draws from the slab, most of all where its atom is bonded to the surface. A bond here is a distance within about 0.4 Å of the sum of two covalent radii.", "scale": "The calculation gives only differences, so each functional is made to match one measured line of each element, which no shift depends on: F 1s at 694.31 eV in HF gas (as given by Beach, 1985); N 1s at 405.52 eV in NH3 gas (as given by Jana and Herbert, 2023); Si 2p3/2 at 107.1 eV in SiH4 gas (our estimate from the 107.3 eV that Ozaki et al., 2016 give for Si 2p, which we take for the doublet's centre); O 1s at 539.9 eV in H2O gas (as given by Ozaki et al., 2016).", "known_errors": "Our lab check was on OH, water and small molecules on oxides, half of them on TiO₂. r²SCAN missed 14 measured shifts between two lines of one element in one sample by 0.30 eV on average, or 11% of their mean size (HSE06 by 0.31 eV and PBEsol by 0.29 eV), and by 1.1 at most, and had the right sign in 14 of the 14 of 0.2 eV or more. It missed 4 distances between lines of unlike elements by 0.34 eV on average, or 0.16% (HSE06 by 0.26 eV and PBEsol by 0.53 eV), and by 0.5 at most. That met our own marks. It had no case like this one, with such a species on this sort of substrate, so these values' errors may be larger. On the molecules by which we chose the PAW files, r²SCAN's shifts differed on average from those of all-electron PySCF, whose whole core relaxes, by 0.03 eV for F (3%; 8 molecules; 0.01 eV in the final-state part alone), 0.04 eV for N (1%; 8 molecules; 0.02 eV in the final-state part alone), 0.18 eV for Si (7%; 6 molecules; 0.11 eV in the final-state part alone) and 0.03 eV for O (2%; 8 molecules; 0.05 eV in the final-state part alone). In tests on a few insulators and semiconductors, a line moved by 0.03 eV on average and 0.16 at most with the holes twice as far apart, at the same coverage (21 holes, in PBEsol); by 0.03 eV on average and 0.10 at most with a thicker slab (9 holes, in PBEsol); by 0.01 eV on average and 0.08 at most with a finer k-mesh (15 holes, in PBEsol); by 0.03 eV on average and 0.13 at most with a cutoff of 600 eV and exact projectors (9 holes, in r²SCAN). Between our thin slabs of one compound, the distance of the substrate's own lines from each other varies by up to about 0.4 eV (0.7 in SrTiO₃). No shift of a surface species from a free molecule was checked against measurements, and such a one also has the error of the face's vacuum level. The lines are for this coverage, and include the field of the species in the other cells. In three PBEsol tests outside metals, a quarter of the coverage moved a line by 0.14 to 0.37 eV, or 14 to 27% of the species' change to the vacuum level. A line also depends on its structure: bonds 0.02 Å shorter moved one molecule's Hf 4f by 0.22 eV.", "substrate": {"about": "Its own lines are of a hole on one atom near the clean slab's middle, which is only 5 Å under its outermost atoms, moved by their initial-state shifts to the mean of that element's atoms there.", "binding_energy_eV": {"Si 2p3/2": {"r²SCAN": 108.81, "HSE06": 108.85, "PBEsol": 108.57}, "O 1s": {"r²SCAN": 538.17, "HSE06": 538.16, "PBEsol": 538.18}}, "standard_deviation_of_those_atoms'_levels_in_r²SCAN_eV": {"Si": 0.18, "O": 0.16}, "electronic_permittivity_in_the_slab's_middle_in_r²SCAN": 2.3, "change_of_the_vacuum_level_from_the_clean_face's_in_r²SCAN_eV": -0.03}, "lines": [{"line": "F 1s", "atom": "F1", "which_is": "F, bonded to Si of the surface", "atoms_like_it_with_itself": 1, "bond_lengths_ang": {"surface Si": [1.57]}, "height_over_the_clean_face's_outermost_heavy_atom_ang": 0.2, "binding_energy_eV": {"r²SCAN": 692.39, "HSE06": 692.36, "PBEsol": 692.35}, "shifts": [{"from": "free NF3's F bonded to N", "eV": {"r²SCAN": -2.4, "HSE06": -2.49, "PBEsol": -2.42}, "initial-state_part_in_r²SCAN_eV": -2.12, "final-state_part_in_r²SCAN_eV": -0.28}], "in_r²SCAN": {"bader_charge_without_and_with_the_hole_e": [-0.83, 0.0], "species'_gain_of_bader_electrons_with_the_hole": 0.17, "correction_for_the_hole's_images_already_included_eV": 2.28}}, {"line": "F 1s", "atom": "F2", "which_is": "F, bonded to Si of the surface", "atoms_like_it_with_itself": 1, "bond_lengths_ang": {"surface Si": [1.58]}, "height_over_the_clean_face's_outermost_heavy_atom_ang": -1.2, "binding_energy_eV": {"r²SCAN": 692.56, "HSE06": 692.52, "PBEsol": 692.47}, "shifts": [{"from": "free NF3's F bonded to N", "eV": {"r²SCAN": -2.23, "HSE06": -2.33, "PBEsol": -2.3}, "initial-state_part_in_r²SCAN_eV": -1.71, "final-state_part_in_r²SCAN_eV": -0.52}], "in_r²SCAN": {"bader_charge_without_and_with_the_hole_e": [-0.84, -0.02], "species'_gain_of_bader_electrons_with_the_hole": 0.18, "correction_for_the_hole's_images_already_included_eV": 2.16}}, {"line": "N 1s", "atom": "N3", "which_is": "N in FN, bonded to F, and to O of the surface", "atoms_like_it_with_itself": 1, "bond_lengths_ang": {"F": [1.64], "surface O": [1.11]}, "height_over_the_clean_face's_outermost_heavy_atom_ang": -0.7, "binding_energy_eV": {"r²SCAN": null, "HSE06": null, "PBEsol": null}}, {"line": "F 1s", "atom": "F4", "which_is": "F in FN, bonded to N", "atoms_like_it_with_itself": 1, "bond_lengths_ang": {"N": [1.64]}, "hydrogen_bonds": ["accepted from O, 1.86 Å from the H"], "height_over_the_clean_face's_outermost_heavy_atom_ang": -1.0, "doubt": "Its energy was slow to settle, probably as electrons drifted into a level that the hole pulls down. So every functional's value may include some or all of that transfer, and a measured line may be split, or lie higher. ", "binding_energy_eV": {"r²SCAN": 690.29, "HSE06": 690.25, "PBEsol": 690.41}, "shifts": [{"from": "free NF3's F bonded to N", "eV": {"r²SCAN": -4.51, "HSE06": -4.6, "PBEsol": -4.36}, "initial-state_part_in_r²SCAN_eV": -2.27, "final-state_part_in_r²SCAN_eV": -2.24}], "in_r²SCAN": {"bader_charge_without_and_with_the_hole_e": [-0.47, 0.07], "species'_gain_of_bader_electrons_with_the_hole": 0.39, "correction_for_the_hole's_images_already_included_eV": 2.17}}, {"line": "Si 2p3/2", "atom": "Si5", "which_is": "surface Si bonded to 3 O, and to F of the species", "atoms_like_it_with_itself": 1, "bond_lengths_ang": {"O": [1.62, 1.63, 1.64], "species F": [1.57]}, "height_over_the_clean_face's_outermost_heavy_atom_ang": -0.9, "binding_energy_eV": {"r²SCAN": 109.15, "HSE06": 109.22, "PBEsol": 108.91}, "shifts": [{"from": "the substrate's own line", "eV": {"r²SCAN": 0.34, "HSE06": 0.37, "PBEsol": 0.34}, "initial-state_part_in_r²SCAN_eV": 0.03, "final-state_part_in_r²SCAN_eV": 0.31}], "in_r²SCAN": {"bader_charge_without_and_with_the_hole_e": [3.23, 3.49], "correction_for_the_hole's_images_already_included_eV": 2.19}}, {"line": "Si 2p3/2", "atom": "Si6", "which_is": "surface Si bonded to 3 O, and to F of the species", "atoms_like_it_with_itself": 1, "bond_lengths_ang": {"O": [1.63, 1.64, 1.64], "species F": [1.58]}, "height_over_the_clean_face's_outermost_heavy_atom_ang": -1.7, "binding_energy_eV": {"r²SCAN": 109.48, "HSE06": 109.55, "PBEsol": 109.21}, "shifts": [{"from": "the substrate's own line", "eV": {"r²SCAN": 0.67, "HSE06": 0.7, "PBEsol": 0.64}, "initial-state_part_in_r²SCAN_eV": 0.42, "final-state_part_in_r²SCAN_eV": 0.25}], "in_r²SCAN": {"bader_charge_without_and_with_the_hole_e": [3.23, 3.48], "correction_for_the_hole's_images_already_included_eV": 2.12}}, {"line": "O 1s", "atom": "O7", "which_is": "surface O bonded to N of the species", "atoms_like_it_with_itself": 1, "bond_lengths_ang": {"species N": [1.11]}, "height_over_the_clean_face's_outermost_heavy_atom_ang": -0.6, "binding_energy_eV": {"r²SCAN": null, "HSE06": null, "PBEsol": null}}], "agreement_of_the_functionals": {"shifts_whose_sign_they_agree_on": 5, "shifts_whose_sign_they_disagree_on": 0, "their_mean_span": "0.10 eV, or 5% of the shifts' mean size"}, "clean_face's_top_atoms'_binding_energies_in_r²SCAN_eV": ["O bonded to H and Si, 0.3 Å deep: 538.64", "Si bonded to 4 O, 1.1 Å deep: 109.34", "O bonded to 2 Si, 1.6 Å deep: 537.91"], "structure": {"about": "In Å, with z along the outward normal. The atoms with lines are numbered, and the rest of the species and the slab's nearest atoms follow.", "cell_ang": [[12.048, 0.0, 0.0], [-0.184, 12.041, 0.0], [0.0, 0.0, 21.0]], "atoms": ["F1 0.00 0.00 0.00", "F2 -1.15 -2.07 -1.33", "N3 -4.77 -0.77 -0.87", "F4 -6.36 -0.47 -1.14", "Si5 1.10 -0.24 -1.10", "Si6 -0.70 -3.49 -1.84", "O7 -4.22 0.19 -0.74", "O 2.05 1.07 -1.11", "O -1.82 -4.48 -1.20", "O 1.91 -1.59 -0.68", "O -0.96 -3.67 -3.45", "O 0.34 -0.27 -2.56", "O 0.93 -3.61 -1.67", "H -7.00 1.15 -0.48", "Si 0.37 -3.67 -4.37", "O -6.96 2.05 -0.14", "Si -3.14 -4.94 -2.06", "Si 2.38 -2.74 -1.78", "Si 1.67 2.64 -1.40", "O 7.24 -1.28 -3.79", "O 3.21 -1.64 -2.68", "Si 0.73 -0.66 -4.09", "O 6.90 1.40 -3.37", "O 1.05 -2.25 -4.05", "H 0.36 3.04 0.37", "O 4.86 -0.09 -4.17", "O 0.37 3.12 -0.58", "O 1.38 -4.84 -3.96", "Si 6.47 0.09 -4.27", "O -3.84 -3.64 -2.78", "O -2.59 -6.00 -3.15"]}, "run_times": ["the ground state of a slab in VASP, in PBEsol and then r²SCAN and then HSE06, with its answer to a field (99 atoms): 877 s on 16 vCPUs (AMD EPYC).", "a core hole of a slab in VASP, in PBEsol and then r²SCAN and then HSE06, 7 runs (99 atoms): 448 to 940 s each on 16 vCPUs (AMD EPYC, Intel Xeon).", "a core hole of a slab in VASP, in r²SCAN and then HSE06, 2 runs (99 atoms): 1,261 to 1,382 s each on 16 vCPUs (AMD EPYC)."]}